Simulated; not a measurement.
{"formula": "Y2Cu3Al9", "space_group": "C2/c", "property": "orbital make-up of the electronic states", "method": {"name": "r²SCAN, with Löwdin's projections of the states", "program": "our DFT code", "known_error": "In our tests on 61 crystals, our DFT code and VASP agreed within 0.05 eV on a centre and 1 point on a share nine times in ten, but another choice of orbitals often changes a share by 10 to 60% of itself, and typically moves a centre by 0.1 eV, or by 0.3 for an early metal's d and 0.7 for a metal's p."}, "notes": ["Our DFT code projects the states on free atoms' orbitals, made orthogonal by Löwdin's method, and our own script averages over energy, so counts and shares are approximate.", "A shell's centre is the mean energy of the middle 80% of its filled states, over all its element's atoms, and its marks are the means around their 10% and 90% points. Its count includes its share of the bonds, so a formally empty shell has one too.", "Energies are from the Fermi level, and states are counted down to −12 eV, or −17 for Y 4d and Al 3p. A shell may have gaps between its marks, so its centre is a mean and needn't be a level. Weight in a distant band can pull a mark far out, and the centre too.", "Densities of states are of both spins, and are converged to about 5%, except beside narrow peaks and in dips. Those at the Fermi level are averaged over about 0.1 eV, so beside a steep edge they take in its tail.", "The rest of the states lies in shells that aren't named, such as most elements' outer s, or in no orbital, as between the atoms. Most metals' empty p shells aren't projected on, so their neighbours' counts and shares take in part of that weight.", "The d shell of Y is wide enough to take in part of the neighbours' states, so its weight in the filled states and at the Fermi level can be too high."], "structure": {"cell": {"a": 13.032, "b": 7.475, "c": 10.602, "beta": 115.2}, "sites": [["Y", "8f", 0.169, 0.0835, 0.2497], ["Cu", "4c", 0.25, 0.25, 0], ["Cu", "8f", 0.0857, 0.2433, 0.5016], ["Al", "4e", 0, 0.3721, 0.25], ["Al", "8f", 0.0609, 0.0828, 0.9315], ["Al", "8f", 0.0999, 0.4157, 0.0505], ["Al", "8f", 0.1024, 0.3144, 0.748], ["Al", "8f", 0.2263, 0.4171, 0.4331]], "relaxed_in": "r²SCAN", "starting_structure": "a calculated one from the Alexandria database"}, "values": {"filled_shells": {"Y 4d": {"electrons_per_atom": 2.6, "centre_eV": -2.53, "lower_mark_eV": -6.4, "upper_mark_eV": -0.3}, "Cu 3d": {"electrons_per_atom": 9.7, "centre_eV": -4.46, "lower_mark_eV": -5.2, "upper_mark_eV": -3.5}, "Al 3p": {"electrons_per_atom": 2.2, "centre_eV": -4.12, "lower_mark_eV": -8.2, "upper_mark_eV": -1.1}}, "states_at_the_fermi_level_per_eV_per_atom": 0.34, "mean_states_per_eV_per_atom_in_ranges_from_the_fermi_level": {"−1.5 to 0 eV": 0.27, "−0.3 to 0 eV": 0.36, "0 to 0.3 eV": 0.43, "0 to 1.5 eV": 0.48}, "shares_at_the_fermi_level_percent": {"Al 3p": 42, "Y 4d": 28, "Cu 3d": 7, "the rest": 23}, "states_at_the_fermi_level_per_eV_per_atom_of_its_element": {"Y 4d": 0.66, "Cu 3d": 0.11, "Al 3p": 0.22}}, "ground_state": {"method": "r²SCAN", "program": "our DFT code", "energy_above_hull_meV_per_atom": 90, "magnetic_order": "none"}, "notes_on_the_results": {"notes": ["Within 1.5 eV of the Fermi level the density of states, per eV and atom and averaged over about 0.1 eV, is highest (0.56) at +0.70 eV. Within 1.5 eV of the Fermi level it is lowest (0.14) at −1.05 eV."]}, "run_times": {"this_property": ["Our DFT code, r²SCAN single point with density of states (28 atoms, 6×6×6 k-mesh, 11×11×11 k-mesh for the density of states): 4.1 min on 16 vCPUs (Intel Xeon)."]}}